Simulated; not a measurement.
{"formula": "HfCo6P4", "space_group": "P-6m2", "property": "optical response and colour of a metal", "method": {"name": "r²SCAN", "program": "dft", "known_error": "In our tests on 21 metals, its reflectance near 633 nm missed the measured one by 4 percentage points in the median, but by 19 to 28 in copper, TiN and AuAl₂, and in an earlier test by 38 in VN."}, "notes": ["The spectrum is that of independent particles, without local fields or spin–orbit coupling. The free electrons' damping isn't calculated, but taken as 0.1 eV. The transitions between bands are smeared by 0.1 eV, and their lifetimes, which would smooth peaks and dips, are left out.", "A reflectance is a flat surface's at normal incidence, and the colour is that of its mirror reflection in daylight. They and ε are means over polarisations. The film is free-standing and has that mean ε, and the sunlight is AM1.5G. The sphere is far smaller than the wavelength, and a value for a range is a mean over photon energy.", "These are the figures of the magnetic order that is given, and can change much with that order. The plasma energy and colour can be far off if the moments are false.", "The lowest plasmon is taken as the first energy at which ε₁ rises through zero with an ε₂ under 2, or under 5 if that zero is sharp. The strongest peak of energy loss can lie far higher. Over 8 eV ε₁ often grazes zero, so the plasmon can be many eV wide, and another zero could have counted. Its energy hasn't been tested against measurement.", "The remaining notes are on the crystal's structure and ground state.", "r²SCAN puts the magnetic metals Cr, Fe and Co too low in energy beside many of their compounds, so one that has been made can seem unstable, most of all where that element is among its competing phases.", "r²SCAN can give a metal moments that are too large, or that the real one lacks, and can choose the wrong order."], "structure": {"cell": {"a": 6.46, "c": 3.451}, "sites": [["Hf", "1a", 0, 0, 0], ["Co", "3j", 0.5337, 0.4663, 0], ["Co", "3k", 0.1993, 0.8007, 0.5], ["P", "1c", "1/3", "2/3", 0], ["P", "3k", 0.812, 0.188, 0.5]], "relaxed_in": "r²SCAN", "starting_structure": "a calculated one, made by putting other elements into a structure from the Materials Project or the Crystallography Open Database and relaxing it with the learned potential PET-OMat"}, "values": {"unscreened_plasma_energy_of_free_electrons_eV": 2.22, "least_unscreened_plasma_energy_over_polarisations_eV": 2.0, "polarisation_of_plasmon_and_onset": "along c", "lowest_plasmon_eV": 22.22, "interband_onset_eV": null, "reflectance_percent": {"450 nm": 48, "550 nm": 50, "633 nm": 50, "650 nm": 50}, "permittivity_at_633_nm": {"ε1": 9.3, "ε2": 21}, "interband_ε2": {"0.5 eV": 25, "0.75 eV": 32, "1 eV": 32, "1.25 eV": 24, "1.5 eV": 23, "2 eV": 21, "3 eV": 15, "5 eV": 9.8}, "colour_CIELAB": {"L*": 76, "a*": 0, "b*": 2, "C*": 2}, "sunlight_absorbed_by_an_opaque_piece_percent": 49, "daylight_through_a_10_nm_film_percent": 22, "width_of_hyperbolic_range_eV": 0.0, "absorption_of_a_small_sphere_in_water_um2_per_um3": {"400 to 700 nm": 11, "700 to 1350 nm": 4.0}, "mean_interband_ε2_from_800_to_2500_nm": 28}, "ground_state": {"method": "r²SCAN", "program": "dft", "energy_above_hull_meV_per_atom": 41, "magnetic_order": "ferromagnetic"}, "notes_on_the_results": {"notes": ["The free electrons' plasma energy is 2.22 eV (2.0 across c and 2.6 along c). The plasmon is given for light polarised along c, where the crystal conducts best. That polarisation's ε₁ first rises through zero at 0.34 eV, but with an ε₂ of 29 that is too damped to count as a plasmon. The lowest zero that is sharp, or has little loss, is the plasmon at 22.22 eV.", "Up to 8 eV, the mean ε₂ of the transitions between bands has a local peak of 31 at 0.8 eV. For light polarised along c, the ε₂ of the transitions between bands is already over 1 at 0.3 eV, the lowest energy that is looked at, so no onset is given. A clear window, in which it stays under 1 just above the plasmon, is looked for only where the plasmon lies under 5 eV.", "The absorption of a small sphere of it in water has no strong, clear peak between 0.5 and 5 eV, but rises to 47 μm² per μm³ by 5 eV. The sphere's plasmon needs ε₁ near −3.5 and a small ε₂.", "From 6.97 eV to 7.07 eV, ε₁ is negative for one polarisation and positive for another, and that is the widest of several such stretches. But to count as hyperbolic it has to be larger in size than ε₂ in both, and no such range is 0.05 eV wide. Within that stretch it comes nearest at 7.04 eV, where ε is −0.10 + 7.9i across c and 0.88 + 8.5i along c."]}, "run_times": {"this_property": ["r²SCAN single point with independent-particle optics (11 atoms, 896 k-points, 154 bands, k·p interpolation between the k-points, spin-polarised): 90 s on 16 vCPUs (AMD EPYC)."]}}